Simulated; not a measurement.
{"formula": "CaUO2(SeO3)2", "space_group": "P-1", "property": "elastic stiffness", "method": {"name": "r²SCAN, from the stresses under strains of about 1% with the atoms relaxed, at 0 K", "program": "dft", "known_error": "In our tests of r²SCAN on semiconductors and insulators without moments, the bulk modulus was typically 6% from the measured one (167 crystals), and the shear modulus 4%, mostly too high (57)."}, "notes": ["The constants are the independent ones, in Voigt's notation, with x along a and y in the plane of a and b.", "The first three moduli are a polycrystal's, as Hill's means of Reuss's and Voigt's bounds, and they give the sound speeds and the Debye temperature. The hydrostatic bulk modulus is a single crystal's, in the limit of zero pressure. The minimum conductivity is Cahill's estimate of what vibrations alone would carry in the same solid fully disordered, at high temperature, and isn't the crystal's.", "An elastically stable crystal can still have unstable vibrations.", "The values leave out spin–orbit coupling.", "The remaining notes are on the crystal's structure and ground state.", "Where empty 5f levels set the gap, that in r²SCAN can be far narrower than a hybrid functional's, and we haven't tested it against measurement.", "With spin–orbit coupling a gap in r²SCAN is usually too narrow, so it needn't be nearer the real one than the gap without."], "caution": "Some of these results are doubtful; see the notes after them.", "values": {"bulk_modulus_GPa": 38.4, "shear_modulus_GPa": 22.1, "young_modulus_GPa": 55.7, "poisson_ratio": 0.26, "elastically_stable": true, "elastic_constants_GPa": {"C11": 51.9, "C12": 22.9, "C13": 29.8, "C22": 113, "C23": 21.4, "C33": 65.3, "C44": 18.9, "C55": 36.9, "C66": 23.4, "C14": 1.3, "C15": 11.3, "C16": -2.3, "C24": 6.7, "C25": 2.7, "C26": -15.8, "C34": 1.5, "C35": 18.7, "C36": 6.9, "C45": 4.0, "C46": 7.0, "C56": 3.6}, "density_g_per_cm3": 5.08, "hydrostatic_bulk_modulus_GPa": 34.9, "bulk_modulus_bounds_GPa": [34.9, 42.0], "shear_modulus_bounds_GPa": [18.1, 26.2], "universal_anisotropy_index": 2.5, "bulk_over_shear_modulus": 1.74, "young_moduli_along_x_y_z_GPa": [35.7, 80.9, 38.9], "linear_compressibilities_along_x_y_z_per_TPa": [13.8, 5.31, 9.63], "longitudinal_sound_speed_km_per_s": 3.66, "transverse_sound_speed_km_per_s": 2.09, "mean_sound_speed_km_per_s": 2.32, "debye_temperature_K": 278, "minimum_lattice_thermal_conductivity_W_per_m_K": 0.71}, "structure": {"cell": {"a": 5.568, "b": 6.671, "c": 11.058, "alpha": 103.59, "beta": 93.37, "gamma": 110.81}, "sites": [["Ca", "2i", 0.1712, 0.2474, 0.4368], ["U", "2i", 0.3332, 0.7391, 0.8317], ["Se", "2i", 0.1836, 0.1864, 0.8734], ["Se", "2i", 0.2373, 0.7047, 0.3521], ["O", "2i", 0.0527, 0.6503, 0.9055], ["O", "2i", 0.0572, 0.5184, 0.6489], ["O", "2i", 0.1725, 0.9798, 0.7456], ["O", "2i", 0.1779, 0.9031, 0.4558], ["O", "2i", 0.389, 0.4174, 0.8406], ["O", "2i", 0.3905, 0.1781, 0.2503], ["O", "2i", 0.3877, 0.1265, 0.9701], ["O", "2i", 0.4281, 0.6234, 0.4353]], "relaxed_in": "r²SCAN", "starting_structure": "a calculated one from the Materials Project"}, "ground_state": {"method": "r²SCAN", "program": "dft", "energy_above_hull_meV_per_atom": 0, "magnetic_order": "none"}, "notes_on_the_results": {"notes": ["The crystal is so anisotropic that its polycrystal's shear modulus, and what follows from that, is only a rough guide."]}, "run_times": {"this_property": ["r²SCAN relaxation in a fixed cell for the elastic constants, 13 runs (24 atoms, 64 k-points): from 26 s (4 steps) to 48 s (7 steps) on 16 vCPUs (AMD EPYC), summing to 8.8 min."]}}